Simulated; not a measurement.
{"step": "Mo(C2H5)I3* → MoI3* + C2H5*", "face": "Mo(110)", "about": "Part of a network of reactions for the thermal atomic layer deposition of Mo on itself. The slab was cut from the crystal at rev-vdW-DF2's lattice (a = 3.149 Å), and is 6.7 Å thick, with its lowest 50% of atoms held. In rev-vdW-DF2's tests of this slab with Cl, CO and an adatom, a finer k-mesh than the energies' moved an energy of adsorption by up to 0.03 eV (1.5%), a wider cell (where the site was the same) by 0.02 eV (0.8%), and more held layers by 0.02 eV (0.9%), where the percentages are of those energies' mean size. ", "method": "Plane-wave PAW DFT in our DFT code. rev-vdW-DF2 made the structures and vibrations, from starts that learned potentials proposed, and r²SCAN+rVV10, optB88-vdW and RPBE are single points on those structures. optB88-vdW is close kin to rev-vdW-DF2, so their agreement shows little, and RPBE has no dispersion, so it binds large fragments too weakly. A star marks what is adsorbed. Each fragment is alone in its cell on a clean face, where a film that grows is crowded and rough. Energies are electronic, with no zero-point energy unless they say so. The slab is Mo64, with its lowest 32 atoms held, in a cell of 1.12 nm² by 25 Å, with a dipole correction. Its k-mesh is 2×2 shifted for structures and 3×3 for energies, which are extrapolated from a Gaussian smearing of 0.2 eV. Each energy had a search for lower electronic states. rev-vdW-DF2's also tested for a magnet, and the other methods have spin only where it found one. Wavenumbers are with the slab held still, so by the reduced mass the stretch of a bond to one of its atoms is too low, by up to about half where that atom is much the lighter. Reactants and products are each at their lowest found, and apart, from runs that aren't among those timed here. Atoms count as bonded within 1.22 times the sum of their covalent radii plus 0.1 Å, and hollows of different stacking aren't told apart.", "search": "The learned potential PET-MAD began 18 scans and 40 guesses with the bonds half made, and refined the lowest, which it also tried at 24 other places. Another learned potential climbed from 32 copies of the lowest tops. DFT tried 3 of the lowest paths, and a lower one may exist. Moves between sites and conformers are taken to be faster than the step. One calculator jumped between all these structures, which is the likely cause of any warning on its trajectory's energy.", "known_errors": ["Against 15 barriers of small molecules on Ru, Rh, Ir and NiAl, derived from measurements (three are those of functionals that match molecular beams, one of them RPBE), the mean absolute error was 0.41 eV (46% of the mean size) in rev-vdW-DF2, 0.50 (55%) in r²SCAN+rVV10, 0.35 (39%) in optB88-vdW and 0.16 (18%) in RPBE. On average rev-vdW-DF2 put the 7 from the gas 0.56 eV (77%) too low, the 5 splittings on the surface 0.29 eV (31%) too low and the 3 recombinations 0.28 eV (22%) too high. In rev-vdW-DF2, 29 differences between them of over 0.2 eV (0.87 on average) were 58% off, and 86% had the right sign. So rev-vdW-DF2 missed our pass mark (0.2 eV and 25%, with differences under 50% off and 85% right in sign). RPBE met it. Trends between faces are barely tested. No measured case had a halogen, a precursor or a large ligand, or was on Mo or a silicide.", "In all 26 whole reactions that were checked against tabulated enthalpies (of metal halides, carbonyls and RuO₄), all four methods put the way from the gaseous precursor to the film too far uphill, by a mean 1.6 to 1.9 eV a molecule (47% to 57% of the mean size). Their spread doesn't show this error, and how it's shared among the steps is unknown.", "A random 162 steps were searched again on PET-MAD alone, about three times as hard and from another seed. In rev-vdW-DF2 its top was over 0.1 eV lower (about 14% of a typical barrier) in 24, and that much higher in 11. Only 10 of the lower ones were converged saddles that lead to the products, and those were at most 0.5 eV lower.", "As a test of the program alone, VASP made r²SCAN+rVV10 single points on the same structures for 1099 steps of smaller fragments without spin. Its barriers differed from our DFT code's by a mean 0.004 eV (0.6% of their mean size), and by at most 0.03."], "outcome": "The top is a saddle that was converged on DFT's forces, with a negative curvature along its mode. DFT relaxations from its two sides gave the structures before and after it. Those could stop at 0.05 eV/Å, so either may be a shelf and no true minimum.", "top_above_the_reactants_eV": {"rev-vdW-DF2": 0.31, "r²SCAN+rVV10": 0.32, "optB88-vdW": 0.32, "RPBE": 0.45, "range": "0.14 eV, 40% of their mean size (0.01 eV without RPBE)"}, "reaction_energy_eV": {"rev-vdW-DF2": -0.46, "r²SCAN+rVV10": -0.51, "optB88-vdW": -0.37, "RPBE": -0.36, "range": "0.15 eV, 35% of their mean size (0.14 eV without RPBE)", "signs": "agree"}, "rates": {"about": "By transition-state theory, at kT/h over the highest in free energy of the top and the two sides, with no tunnelling, diffusion or count of equivalent paths. Where two fragments meet, a constant is per site, and is to be multiplied by both coverages. The adsorbate's atoms vibrate harmonically on a rigid slab, with imaginary modes and those under 50 cm⁻¹ raised to that, which understates the entropy of what is loosely bound.", "°C": [200, 300, 400], "forward": {"rev-vdW-DF2_zero_point_change_to_the_top_eV": -0.04, "rev-vdW-DF2_prefactor_over_the_top_at_300_°C_per_s": "3.4e+12", "log10_rate_constant_per_s": {"rev-vdW-DF2": [9.6, 10.2, 10.5], "r²SCAN+rVV10": [9.6, 10.1, 10.5], "optB88-vdW": [9.5, 10.1, 10.5], "RPBE": [8.2, 9.0, 9.5], "range": [1.4, 1.2, 1.0], "range_without_RPBE": [0.1, 0.1, 0.0]}}, "backward": {"rev-vdW-DF2_zero_point_change_to_the_top_eV": 0.01, "rev-vdW-DF2_prefactor_over_the_top_at_300_°C_per_s": "6.8e+12", "log10_rate_constant_per_s": {"rev-vdW-DF2": [4.4, 5.9, 7.0], "r²SCAN+rVV10": [3.9, 5.5, 6.6], "optB88-vdW": [5.3, 6.6, 7.6], "RPBE": [4.1, 5.7, 6.8], "range": [1.4, 1.1, 1.0], "range_without_RPBE": [1.4, 1.1, 1.0]}}}, "in_rev-vdW-DF2": {"apart": {"Mo(C2H5)I3*": "Mo to 4 Mo; I to 3 Mo (×3)", "MoI3*": "Mo to 4 Mo; I to 3 Mo (×3)", "C2H5*": "C to 3 Mo; H to 1 Mo (×3); C to 1 Mo"}, "along_the_path": {"before": {"eV_against_the_top_on_the_structures_mesh": -0.27, "parting_Mo1–C2_Å": 2.21, "bonded": "Mo to 4 Mo; I to 3 Mo (×3)"}, "top": {"eV_against_the_top_on_the_structures_mesh": 0.0, "parting_Mo1–C2_Å": 2.75, "bonded": "Mo to 4 Mo; C to 2 Mo; H to 1 Mo; I to 3 Mo (×3)"}, "after": {"eV_against_the_top_on_the_structures_mesh": -0.03, "parting_Mo1–C2_Å": 3.16, "bonded": "Mo to 4 Mo; C to 2 Mo; H to 1 Mo; I to 3 Mo (×3)"}}, "at_the_top": {"bonds_to_the_slab_Å": {"Mo1–Mo(s)": [2.45, 2.58, 2.61, 3.35], "C2–Mo(s)": [2.36, 2.53], "H4–Mo(s)": [1.98], "I9–Mo(s)": [2.9, 2.94, 2.99], "I10–Mo(s)": [2.83, 2.91, 3.13], "I11–Mo(s)": [2.84, 2.94, 3.14]}, "own_bonds_Å": {"C2–H4": 1.16, "C2–C5": 1.54, "Mo1–I9": 2.88, "Mo1–I10": 3.19, "Mo1–I11": 2.97}, "bader_charge_e": -1.36, "bader_charges_e": {"Mo1": 0.34, "C2": -0.36, "C5": 0.0, "I9": -0.41, "I10": -0.41, "I11": -0.41}, "work_function_eV": {"clean": 4.84, "with_it": 3.87}, "d_band_centre_of_the_bonded_atoms_when_clean_eV": -0.21, "largest_move_of_a_slab_atom_Å": 0.13, "wavenumbers_cm-1": "75i 37 46 54 62 72 83 100 103 106 109 119 158 191 223 234 302 331 541 904 912 985 1152 1254 1342 1390 1426 1457 2301 2734 2869 2926 3010", "structure_Å": "Mo1 0.00 0.00 1.95; C2 -0.26 -2.74 2.12; H3 -1.34 -2.89 2.32; H4 0.11 -3.83 2.02; C5 0.41 -2.34 3.45; H6 0.09 -3.02 4.26; H7 0.12 -1.33 3.83; H8 1.51 -2.38 3.38; I9 2.82 0.24 2.46; I10 -0.74 3.06 2.45; I11 -2.93 -0.08 2.47; Mo(s) -1.32 1.14 0.05; Mo(s) -0.40 -1.54 0.09; Mo(s) 1.38 1.14 0.06; Mo(s) 2.35 -1.44 0.04; Mo(s) 0.55 -4.04 0.10; Mo(s) 4.15 1.11 0.04; Mo(s) -2.27 3.75 0.08; Mo(s) 0.56 3.70 0.03; Mo(s) -4.10 1.15 0.07; Mo(s) -3.15 -1.48 0.01"}}, "doubts": ["Some of these results are doubtful; see the notes after them."], "notes_on_the_results": {"doubts": ["MoI3* is 0.79 eV higher in rev-vdW-DF2 in the lowest pose found with no bond past the usual limit."]}, "run_times": ["a search for a fragment's poses with the learned potential PET-MAD (75 atoms): 570 s on 16 vCPUs (Intel Xeon).", "a search for a step's saddles with the learned potential PET-MAD (75 atoms): 1,009 s on 16 vCPUs (AMD EPYC).", "rev-vdW-DF2 search for a saddle and its ends in our DFT code, with the learned potential PET-MAD choosing the steps, 2 runs (75 atoms): 462 to 2,166 s each on 16 vCPUs (AMD EPYC).", "rev-vdW-DF2 relaxation of a slab in our DFT code (64 atoms): 29 s on 16 vCPUs (AMD EPYC).", "rev-vdW-DF2 single point on a slab in our DFT code, with a search for lower electronic states, 3 runs (64 to 75 atoms): 20 to 286 s each on 16 vCPUs (AMD EPYC).", "r²SCAN+rVV10 single point on a slab in our DFT code, with a search for lower electronic states, 2 runs (64 to 75 atoms): 166 to 230 s each on 16 vCPUs (AMD EPYC).", "optB88-vdW single point on a slab in our DFT code, with a search for lower electronic states, 2 runs (64 to 75 atoms): 41 to 83 s each on 16 vCPUs (AMD EPYC, Intel Xeon).", "RPBE single point on a slab in our DFT code, with a search for lower electronic states, 2 runs (64 to 75 atoms): 45 to 49 s each on 16 vCPUs (AMD EPYC).", "searches for saddles and their ends with a learned potential, and not DFT (75 atoms): 34 s on one shared H100.", "rev-vdW-DF2 force constants of an adsorbate by finite differences in our DFT code, 2 runs (75 atoms): 798 to 1,775 s each on 16 vCPUs (AMD EPYC, Intel Xeon)."]}